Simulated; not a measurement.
{"film": "amorphous InGaZnO₄", "defect": "an oxygen vacancy", "method": "Plane-wave PAW DFT in VASP 6.6.1, with the potentials In_d, Ga_d_GW, Zn, O and H, at 450 eV, in a periodic amorphous cell of about 72 metal atoms, made self-consistent at the one k-point (¼, ¼, ¼). Each run begins with a rough one in PBEsol, which in a charged cell gives a BRMIX warning, as it starts from neutral atoms. Every run is a single point at a structure that r²SCAN relaxed in our DFT code, in a cell that a learned potential had quenched. A defect's structure is a minimum from a search about one site. It needn't be the lowest there, nor its charge the stable one. The cell has one defect for about 100 O, and a uniform background cancels any charge. Its O are matched to the perfect film's by the least movement, which also names any vacant site, and a distance from the defect is from the nearest of that site and its H. r²SCAN and LAK are meta-GGAs, and HSE06 is a screened hybrid. A shift is a core electron's binding energy, as XPS sees it, less its element's mean in the perfect cell. An initial-state shift has no hole, and is that of the depth of r²SCAN's 1s level, for the metals too. A shift with the hole comes from the cost in total energy of taking an electron from one atom's O 1s, In 3d, Ga 2p or Zn 2p shell and out of the cell, while the valence electrons relax, without spin, and the atoms and the other core electrons are held. That cost less the 1s level's depth is set against its mean over eight O, or two atoms of that metal, drawn at random from the perfect cell, and the difference is added to the initial-state shift. A defect's cell is aligned with the perfect one on the levels of the half of the atoms that lie furthest from the defect. The atoms described are any hydroxyl's O, the nearest metal to any H on metal and, where electrons are trapped, the nearby metal or pair of metals whose spheres gain most s electrons in r²SCAN. Beside an H, those must also match the metals that hold the electrons in our DFT code. If that leaves no O or no metal, the most changed one is added, which is that within 4 Å whose 1s level the defect moves most, up or down. In, Ga and Zn count as bonded to O within 2.65, 2.35 and 2.5 Å, and to H within 2.45, 2.2 and 2.25, and H to O within 1.3.", "film's_making": "The film is modelled by 8 cubic, periodic and stoichiometric cells of 168 atoms, with no surface and no hydrogen of their own. A learned potential cooled each from a melt, at 10 K/ps from 1,900 to 700 K, at no pressure. r²SCAN relaxed the cells to zero pressure, though a cube keeps a shear stress of about 1 GPa, and aged them: it put a vacancy (neutral, and +2) or a proton at each O, or a hydride beside each metal atom, relaxed, undid that and relaxed again, and kept any form that was over 0.04 eV lower with no O–O or metal–metal bond. A wider search can still find lower ones. A sputtered or ALD film isn't made so, and its structure may differ.", "known_errors": "An initial-state shift can have the wrong sign beside a defect: in our first 450 or so defects, r²SCAN's hole added 0.4 to 1.0 eV at a hydroxyl, and took 0.3 to 1.0 eV from a metal with trapped electrons, 0.2 ± 0.1 from a hydride's metal and 0.1 ± 0.2 from an O beside a vacancy. Beside a charged defect that was alone, with no free carriers, the shifts would be roughly 0.2 eV higher for each positive charge and lower for each negative one, which can be 100% of them, and that isn't added. The few drawn atoms leave the zero of the shifts with a hole unsure by about 0.04 eV, or 8% of a shift of 0.5 eV. In five defects' cells, a cutoff of 600 eV or four k-points moved r²SCAN's shifts by at most 0.01 eV, or 2% of their mean size. Between gases, such shifts were within about 5% of those of PySCF with all electrons, though each metal had only two or three gases. No larger cell was tried, and no second code has repeated a film.", "lab_check": "Against hydroxyls' measured O 1s shifts in eight crystalline hydroxides and oxyhydroxides, r²SCAN's were 14% (0.16 eV) off on average, mostly too small, which passes our bar of 25%. LAK's and HSE06's were 12% off. In amorphous InGaZnO₄, ZnGa₂O₄ and ZnAl₂O₄, seven separations of O 1s from a metal's line, less the same in that metal's own oxide, were 92% (0.23 eV) off in r²SCAN, which misses that bar, though the sources themselves scatter by 0.1 to 0.3 eV. The shifts of metal–metal bonds in GaSe and InSe had the right sign and were 33% too small, but are too few for a test. No shift at a vacancy or a hydride was checked.", "series": "XPS shifts: oxygen vacancies in amorphous InGaZnO₄", "cell": {"name": "cell 6, site 92, from a later search", "atoms_with_no_defect": "In24 Ga24 Zn24 O96", "side_Å": 12.75, "film's_density_g/cm³": 5.84}, "charge": "+2", "metals_about_the_vacant_site_in_the_perfect_film": "InGaZn2", "atoms_within_4_Å_of_the_defect_or_described_below,_by_their_numbers_in_this_cell,_xyz_in_Å": "the vacant site: 0.00 0.00 0.00; Zn 53: 0.63 1.03 -1.87; O 90: -0.56 -2.32 0.12; Zn 64: -0.49 1.93 1.38; Ga 31: 1.12 -2.02 0.94; O 114: -2.17 0.91 0.84; In 6: -2.32 -1.10 0.08; O 102: 0.84 -0.80 2.30; O 109: 0.42 2.48 -0.58; O 135: 0.45 -0.83 -2.44; O 100: 1.56 1.76 1.73; O 161: -2.51 -0.94 -1.93; O 103: 2.78 -1.77 0.23; Ga 30: 2.02 2.83 0.32; Ga 38: -1.15 -1.57 -2.97; Ga 42: 2.23 0.38 2.79; O 140: 2.60 0.57 -2.42; O 120: -0.75 1.84 -3.14; Zn 50: 3.56 -0.68 -1.29; O 89: -2.96 -1.56 1.99; Zn 60: -0.06 -3.71 -1.27; O 153: -1.16 1.32 3.55", "about_this_form": ["A wider search in r²SCAN has since found a lower form at this site and charge."], "atoms": [{"line": "O 1s of atom 109", "is": "the most changed O within 4 Å", "neighbours_(and_how_many_O_each_metal_has)": "Ga at 1.87 Å (4 O), Zn at 1.95 Å (4 O), Zn at 2.24 Å (5 O), In at 2.26 Å (6 O)", "from_the_defect_Å": 2.58, "in_the_perfect_film": "Ga at 1.85 Å (4 O), Zn at 2.07 Å (5 O), Zn at 2.12 Å (5 O), In at 2.18 Å (6 O)", "moved_from_there_Å": 0.18, "initial-state_shift_in_r²SCAN_eV": 0.54, "of_which_the_change_from_the_perfect_film_eV": 0.4, "shift_with_the_hole_eV": {"r²SCAN": 0.47, "LAK": 0.48, "HSE06": 0.48}}, {"line": "Zn 2p of atom 53", "is": "the most changed metal within 4 Å", "neighbours": "O at 1.95, 1.96, 2.04 and 2.10 Å; nearest metal Zn at 2.89 Å", "from_the_defect_Å": 2.23, "in_the_perfect_film": "O at 1.97, 2.01, 2.07, 2.07 and 2.24 Å; nearest metal Zn at 2.93 Å", "moved_from_there_Å": 0.28, "initial-state_shift_in_r²SCAN_eV": 0.5, "of_which_the_change_from_the_perfect_film_eV": 0.73, "shift_with_the_hole_eV": {"r²SCAN": 0.51, "LAK": 0.54, "HSE06": 0.56}}], "other_atoms_within_4_Å": {"columns": "the atom (and its neighbours), its distance from the defect in Å, its initial-state shift in r²SCAN, and the change in that from the perfect film, in eV", "rows": ["O 90 (In2GaZn) 2.39 0.74 -0.03", "Zn 64 (5 O) 2.42 0.34 0.26", "Ga 31 (4 O) 2.49 0.33 0.16", "O 114 (In2GaZn) 2.50 0.59 0.39", "In 6 (4 O, was 5 O) 2.57 0.73 0.38", "O 102 (Ga2Zn) 2.58 0.08 0.09", "O 135 (Ga2Zn, was Ga2Zn2) 2.62 0.31 0.30", "O 100 (Ga2Zn) 2.92 0.18 0.16", "O 161 (InGaZn) 3.30 0.29 0.11", "O 103 (Ga2Zn2) 3.30 0.31 0.06", "Ga 30 (4 O) 3.49 0.24 0.07", "Ga 38 (4 O) 3.54 -0.06 0.06", "Ga 42 (4 O) 3.59 0.14 0.03", "O 140 (InGaZn2) 3.60 0.30 0.07", "O 120 (InZn3) 3.72 0.00 0.10", "Zn 50 (4 O) 3.84 0.05 0.01", "O 89 (In3) 3.89 0.36 0.22", "Zn 60 (4 O) 3.92 0.29 -0.01", "O 153 (In2Zn2, was In2Zn) 3.96 0.71 0.35"]}, "initial-state_shifts_in_r²SCAN_of_the_cell's_95_O": {"mean_change_from_the_perfect_film_of_the_12_within_4_Å_eV": 0.18, "greatest_eV": {"here": 0.85, "at_the_same_sites_in_the_perfect_film": 0.78}, "number_over_+0.8_eV": {"here": 1, "at_the_same_sites_in_the_perfect_film": 0}}, "rough_addition_to_the_shifts_beside_the_defect_if_it_were_alone,_with_no_background_or_free_carriers,_as_a_point_charge_in_the_film's_calculated_static_permittivity_eV": 0.4, "mean_seconds_for_one_hole_on_16_vCPUs,_with_the_last_two_starting_from_r²SCAN's_orbitals": {"the start in PBEsol": 264, "r²SCAN": 426, "LAK": 468, "HSE06": 2725}, "run_times": ["r²SCAN ground state, with core levels and field gradients, in VASP, 2 runs (167 to 168 atoms): 497 to 613 s each on 16 vCPUs (AMD EPYC, Intel Xeon).", "single points with a core hole in r²SCAN, then LAK, then HSE06, in VASP, 2 runs (167 atoms): 3,295 to 4,474 s each on 16 vCPUs (Intel Xeon).", "LAK ground state, with core levels and field gradients, in VASP (167 atoms): 636 s on 16 vCPUs (Intel Xeon).", "HSE06 ground state, with core levels and field gradients, in VASP (167 atoms): 3,579 s on 16 vCPUs (Intel Xeon)."]}